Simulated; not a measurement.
{"formula": "TiRh", "space_group": "P4/mmm", "property": "the elastic constants, and the bulk, shear and Young's moduli, in a hybrid", "method": {"name": "small strains in a hybrid, starting from the crystal as relaxed in HSEsol", "program": "dft", "run_in": "HSEsol", "as_run": ["There are no reliable elastic constants in HSEsol. By its stresses some strain costs next to nothing, or lowers the energy. That shows little in a magnet with next to no gap, since in our tests of HSE06 this calculation made 3 of 14 such crystals seem unstable, bcc Fe and fcc Ni among them."], "in_general": "The crystal is strained slightly along each independent direction, in the hybrid that relaxed it and its own magnetic order. Each cell's atoms are relaxed on a coarse k-mesh, and r²SCAN's change of stress on a fine one corrects for that, except in a magnetic or correlated insulator, or where a strain nearly closes r²SCAN's gap. The moduli are Hill's means at 0 K. The DFT code relaxes the crystal and each strained cell's atoms, and gives the stresses. Our own scripts combine them and fit the constants.", "caveats": ["Those differ slightly, which adds to the error of any difference between the runs, and can by itself fail a check."]}, "caution": "Some of these results are doubtful; see the notes after them.", "structure": {"cell": {"a": 2.904, "c": 3.379}, "sites": [["Ti", "1a", 0, 0, 0], ["Rh", "1d", 0.5, 0.5, 0.5]], "relaxed_in": "HSEsol", "starting_structure": "a calculated one from the Materials Project"}, "values": {"bulk_modulus_in_GPa": null, "shear_modulus_in_GPa": null, "Young's_modulus_in_GPa": null}, "notes_on_the_results": {"notes": ["There are no reliable elastic constants in HSEsol. By its stresses some strain costs next to nothing, or lowers the energy. That shows little in a magnet with next to no gap, since in our tests of HSE06 this calculation made 3 of 14 such crystals seem unstable, bcc Fe and fcc Ni among them.", "A linear fit to the stresses all the same gives, in GPa, C₁₁ = 243, C₁₂ = 263, C₁₃ = 175, C₃₃ = 331, C₄₄ = 56.7, C₆₆ = 64.8 (atoms relaxed under strains of about 2%, x along a and y in the plane of a and b). By those the crystal would be mechanically unstable. These numbers may be far off, and don't count as results."]}, "run_times": {"this_calculation": ["r²SCAN relaxation in a fixed cell for the elastic constants, 10 runs (4 atoms, 6,875 k-points, spin-polarised, 1 step): 15 to 69 s each on 16 vCPUs (AMD EPYC), summing to 6.3 min.", "HSEsol relaxation in a fixed cell for the elastic constants, 5 runs (4 atoms, 432 k-points, spin-polarised, 1 step): 1.7 to 6.5 min each on 16 vCPUs, summing to 24 min.", "r²SCAN single point for the elastic constants, 18 runs (4 atoms, spin-polarised): from 8 s (432 k-points) to 33 s (1,014 k-points) on 4 vCPUs, summing to 5.6 min.", "r²SCAN single point for the elastic constants, 6 runs (4 atoms, 6,875 k-points, spin-polarised): 14 s to 1.7 min each on 16 vCPUs, summing to 4.6 min.", "HSEsol single point for the elastic constants, 4 runs (4 atoms, 1,014 k-points, spin-polarised): 8.2 to 49 min each on 16 vCPUs (AMD EPYC), summing to 77 min.", "Together these used 30 vCPU-hours."]}}